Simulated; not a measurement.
{"formula": "Pu3Pd4", "space_group": "R-3", "property": "magnetic ground state among collinear orders", "method": {"name": "r²SCAN", "program": "dft", "known_error": "On compounds of Ce, Yb and the actinides in our tests, it told rightly whether a magnet has a net moment or is an antiferromagnet in 29 of 41, and gave moments to 30 of 43 that have no magnetic order."}, "notes": ["The moments are spins alone, and a site's is that within a sphere whose radius is about 0.4 of its atom's shortest bond.", "A label such as Pd1 counts that element's sites, in the structure's order.", "The values with spin–orbit coupling rest on a further run, with no atom moved and the spins started along c. All the others leave it out. A small change in an actinide's spin doesn't show that the coupling matters little.", "The polarisation is averaged over about 0.1 eV.", "A partly filled 5f shell has several states in r²SCAN, and a calculation can end in one that is up to 0.1 eV per atom above the lowest, with another gap and another ranking of the magnetic orders. In our tests, r²SCAN's volumes for metals with moments on plutonium ran from 6% too small to 10% too large.", "The moments on plutonium are the spins alone, without the orbital moment, which opposes the spin and is usually as large or larger. The real moments on plutonium, and their order, may be quite different, and in many such metals they vanish. With five 5f electrons plutonium's real moment is about 1 μB at most, and with six it is zero, so a larger spin here doesn't mean a larger real moment.", "DFT can miss strong correlation in the 5f bands of plutonium, so the real states at the Fermi level may be quite different.", "r²SCAN can give a metal moments that are too large, or that the real one lacks, and can choose the wrong order."], "caution": "Some of these results are doubtful; see the notes after them.", "values": {"magnetic_order": "ferromagnetic", "kind_of_order_is_decided_in_this_method": false, "net_moment_μB_per_formula_unit": 16.04, "magnetisation_T": 1.24, "site_moments_μB": {"Pu": 4.87, "Pd1": -0.03, "Pd2": -0.04, "Pd3": -0.04}, "spin_polarisation_at_fermi_level_percent": 63, "with_spin_orbit": {"sizes_of_spin_moments_μB": {"Pu": 4.63}, "net_spin_moment_μB_per_formula_unit": 15.31}, "without_it_on_the_same_k_points": {"sizes_of_spin_moments_μB": {"Pu": 4.86}, "net_spin_moment_μB_per_formula_unit": 16.0}, "list_of_orders": [{"order": "parallel spins", "energy_meV_per_magnetic_atom": 0}, {"order": "spins opposed in 2/3 of the Pu–Pu pairs at 3.44 Å, none at 3.79 Å and all at 3.95 Å", "energy_meV_per_magnetic_atom": 6.8}, {"order": "spins opposed in all of the Pu–Pu pairs at 3.44 Å, all at 3.79 Å and none at 3.95 Å", "energy_meV_per_magnetic_atom": 7.6}, {"order": "spins opposed in none of the Pu–Pu pairs at 3.44 Å, 2/3 at 3.79 Å and 2/3 at 3.95 Å", "energy_meV_per_magnetic_atom": 7.7}]}, "structure": {"cell": {"a": 13.501, "c": 5.729}, "sites": [["Pu", "18f", 0.0461, 0.2117, 0.241], ["Pd", "3a", 0, 0, 0], ["Pd", "3b", 0, 0, 0.5], ["Pd", "18f", 0.056, 0.2748, 0.7261]], "relaxed_in": "r²SCAN", "starting_structure": "a measured one from the Crystallography Open Database"}, "ground_state": {"method": "r²SCAN", "program": "dft", "energy_above_hull_meV_per_atom": 4}, "notes_on_the_results": {"notes": ["By their coarse meshes of k-points, the list's energies can be several meV off.", "The magnetic order is undecided, since the lowest states are too close to rank with confidence. One of them has a net moment of 5.4 μB per formula unit, and the values are for another.", "This is the lowest state found from nine collinear starts. The list's distances and energies, per Pu, are from rougher runs with fewer k-points, on the structure relaxed from parallel spins. With the two compared states relaxed and with the full k-points, the best other state (spins opposed in none of the pairs at 3.44 Å, 2/3 at 3.79 Å and 2/3 at 3.95 Å) lies 1.0 meV per Pu higher. The list leaves out further states, from +8.0 up."]}}